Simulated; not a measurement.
{"formula": "C20H20N4", "space_group": "P-1", "property": "relaxed structure and formation energy", "method": {"name": "r²SCAN+rVV10", "program": "dft", "known_error": "On molecular and organic crystals with hydrogen in our tests, none with a Hubbard U, it put 14 formation energies 0.1 eV per atom below their measured enthalpies, and made volumes 5% too small, on average. Its competing phases and elements may have used any of our builds. Put on one zero, their energies agreed within 0.13 meV per atom in nine of ten, but about one magnetic run in fifty ended in another state."}, "notes": ["The hull is built from a list of measured and predicted phases of these elements, in the same method. Most of those were relaxed by a learned potential and then loosely by DFT, which in a few left the potential's cell as it was.", "The formation energy leaves out zero-point energy, which matters with so much hydrogen.", "The cohesive energy is relative to free atoms, and not to free molecules.", "An organic compound can lie far above the hull and still keep, since its bonds change only over high barriers.", "The groups are judged by their atoms' distances, and leave out bonds to metals.", "A label such as C1 counts that element's sites, in the structure's order.", "The formation energy is relative to graphite, H₂ molecules and N₂ molecules.", "Our list of phases has no other structure of this formula, so none was compared.", "In a crystal of molecules, the gap in r²SCAN+rVV10 was typically 35 to 45% narrower than by G₀W₀ in our tests."], "structure": {"cell": {"a": 6.037, "b": 7.04, "c": 9.964, "alpha": 79.33, "beta": 75.23, "gamma": 79.34}, "sites": [["C", "2i", 0.0651, 0.2218, 0.0478], ["C", "2i", 0.1024, 0.2251, 0.7996], ["C", "2i", 0.135, 0.7136, 0.1811], ["C", "2i", 0.1733, 0.7138, 0.9339], ["C", "2i", 0.1702, 0.1825, 0.1645], ["C", "2i", 0.2013, 0.1913, 0.9151], ["C", "2i", 0.2569, 0.1963, 0.6583], ["C", "2i", 0.2707, 0.6836, 0.049], ["C", "2i", 0.2646, 0.5362, 0.5651], ["C", "2i", 0.4122, 0.6986, 0.5134], ["H", "2i", 0.1251, 0.5739, 0.6543], ["H", "2i", 0.1522, 0.1889, 0.5837], ["H", "2i", 0.2173, 0.6903, 0.2691], ["H", "2i", 0.1832, 0.5209, 0.4809], ["H", "2i", 0.2793, 0.6908, 0.831], ["H", "2i", 0.3061, 0.8345, 0.4804], ["H", "2i", 0.373, 0.0579, 0.6677], ["H", "2i", 0.3849, 0.1385, 0.9016], ["H", "2i", 0.4549, 0.6368, 0.0363], ["H", "2i", 0.4847, 0.7227, 0.5992], ["N", "2i", 0.2577, 0.149, 0.2588], ["N", "2i", 0.4023, 0.3514, 0.6065]], "relaxed_in": "r²SCAN+rVV10", "before_relaxation": {"source": "a measured one from the Crystallography Open Database", "space_group": "P-1", "cell": {"a": 6.133, "b": 7.187, "c": 10.055, "alpha": 78.82, "beta": 74.9, "gamma": 79.08}, "sites": [["C", "2i", 0.0674, 0.2204, 0.0456], ["C", "2i", 0.1084, 0.2282, 0.7996], ["C", "2i", 0.1249, 0.7117, 0.181], ["C", "2i", 0.166, 0.7166, 0.936], ["C", "2i", 0.1704, 0.1807, 0.1641], ["C", "2i", 0.203, 0.1931, 0.9152], ["C", "2i", 0.2615, 0.2008, 0.6596], ["C", "2i", 0.2608, 0.684, 0.0506], ["C", "2i", 0.269, 0.536, 0.5676], ["C", "2i", 0.4152, 0.6942, 0.5144], ["H", "2i", 0.1478, 0.57, 0.6495], ["H", "2i", 0.1674, 0.2015, 0.593], ["H", "2i", 0.1929, 0.6891, 0.2586], ["H", "2i", 0.1944, 0.5231, 0.4943], ["H", "2i", 0.2582, 0.6965, 0.8466], ["H", "2i", 0.3191, 0.8161, 0.4883], ["H", "2i", 0.3599, 0.0749, 0.6673], ["H", "2i", 0.362, 0.15, 0.9046], ["H", "2i", 0.4201, 0.6424, 0.0399], ["H", "2i", 0.4847, 0.7114, 0.5888], ["N", "2i", 0.2545, 0.1485, 0.2567], ["N", "2i", 0.405, 0.3535, 0.607]]}}, "values": {"formation_energy_eV_per_atom": 0.013, "energy_above_hull_meV_per_atom": 204, "cohesive_energy_eV_per_atom": 4.99, "band_gap_eV": 2.76, "gap_is_direct": false, "least_direct_gap_eV": 2.8, "density_g_per_cm3": 1.32, "volume_Å3_per_atom": 9.05, "magnetic_order": "none", "covalent_groups_of_non_metals_per_formula_unit": {"C20H20N4": 1}, "dimensions_of_bonding": 0, "is_polar": false, "nearest_neighbours_Å": {"C–H": 1.08, "C–N": 1.16, "C–C": 1.38}, "neighbours": {"C1 and C2": "3 C at 1.39 to 1.50 Å", "C3, C4, C6 and C8": "1 H at 1.08 to 1.09 Å and 2 C at 1.38 to 1.40 Å (C–C–C 119 to 121°)", "C5": "1 N at 1.16 Å and 1 C at 1.42 Å (N–C–C 179°)", "C7, C9 and C10": "2 H at 1.09 to 1.10 Å (107 to 108° apart), 1 N at 1.46 Å and 1 C at 1.50 to 1.51 Å (N–C–C 110 to 111°)", "H1, H2, H3, H4, H5, H6, H7, H8, H9 and H10": "1 C at 1.08 to 1.10 Å", "N1": "1 C at 1.16 Å", "N2": "3 C at 1.46 Å"}, "lowest_mixture_of_other_formulas": [{"formula": "C", "share_of_atoms": 0.409}, {"formula": "NH3", "space_group": "P2_13", "share_of_atoms": 0.364, "formation_energy_eV_per_atom": -0.365, "structure_is_from": "the Materials Project"}, {"formula": "CH4", "space_group": "I-43m", "share_of_atoms": 0.227, "formation_energy_eV_per_atom": -0.258, "structure_is_from": "the Materials Project"}], "energy_above_that_mixture_meV_per_atom": 204}, "measured": ["Measured at 123 K: a = 6.133 Å, b = 7.187 Å, c = 10.055 Å, α = 78.82°, β = 74.90° and γ = 79.08° (Beeching et al., CrystEngComm, 2014; COD 7215842). The relaxed volume is 4.1% smaller. In the measured cell, the relaxed fractional coordinates put every atom but H within 0.07 Å of its measured place, and every H within 0.21 Å. A measured place of H is often rough, above all where it was found with X-rays, which hardly see H and put it too near the atom that it is bonded to.", "Measured: volume 9.45 Å³/atom (123 K, diffraction).", "Measured: volume 9.44 Å³/atom (123 K, diffraction)."], "notes_on_the_results": {"notes": ["DFT reaches this structure both by itself and after a learned potential has taken the relaxation's first steps. No distortion of lower symmetry was looked for, except any that an order of spins or orbitals brings, so the crystal may be unstable against one.", "The strongest bonds, judged by their lengths, form separate C₂₀H₂₀N₄ groups, and the shortest contact between those is H–H at 2.11 Å. Between atoms other than H it is C–C at 3.32 Å.", "No moments survive from a start with parallel spins.", "The band gap is indirect, from the zone-boundary point k = (0.5, 0, 0.5) to the zone-boundary point k = (0.5, 0.5, 0.5). The least direct gap lies at the zone-boundary point k = (0.5, 0.5, 0.5). Here k is in the reciprocal axes of the conventional cell."]}, "run_times": {"relaxation_and_ground_state": ["The learned potential PET-MAD, first guess at the structure, which DFT may not use (44 atoms): 31 s on 4 vCPUs (AMD EPYC).", "r²SCAN+rVV10 single point, 2 runs (44 atoms, 24 k-points, spin-polarised): 13 to 16 s each on 16 vCPUs (Intel Xeon).", "r²SCAN+rVV10 relaxation, 5 runs (44 atoms): from 11 s (16 k-points, 9 steps) to 25 s (24 k-points, 14 steps) on 16 vCPUs (Intel Xeon), summing to 95 s.", "r²SCAN+rVV10 single point with band energies, 3 runs (44 atoms, 24 k-points): from 13 s (bands at 115 k-points) to 18 s (bands at 59 k-points) on 16 vCPUs (Intel Xeon), summing to 45 s.", "Together these used 47 vCPU-minutes."]}}